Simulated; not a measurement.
{"material": "amorphous Si₉₃Al₇ oxynitride with 48% N", "nominal_atomic_percent": {"Al": 2.71, "N": 29.43, "O": 31.88, "Si": 35.98}, "how_its_cells_were_made": "The learned potential PET-MAD-S 1.6 cooled 6 melts of about 97 atoms (starting temperature 3900 to 4300 K) at 86 to 94 K/ps, with its pressure corrected to DFT's, to 45% of their starting temperature, and then to 300 K in a few ps. VASP, in r²SCAN+rVV10 without spin, then relaxed each glass's atoms and volume at 0 K. Springs kept the hot anions from pairing. So fast a quench leaves more disorder than a real glass has, and the composition may really crystallise or unmix.", "cell": "Number 2 of 6. One cell's values scatter about the glass's.", "atoms_in_the_cell": {"Al": 2, "N": 28, "O": 31, "Si": 35}, "structure": {"method": "A learned potential's quench, last relaxed in r²SCAN+rVV10 by our DFT code.", "cubic_cell_side_angstrom": 10.774, "positions_angstrom": {"Al": [[4.71, 9.03, 0.82], [4.13, 10.53, 3.62]], "N": [[4.25, 9.56, 7.7], [6.01, 1.18, 8.84], [6.0, 3.66, 10.1], [0.8, 5.1, 3.89], [7.77, 10.25, 7.59], [8.09, 8.46, 9.83], [10.19, 9.17, 8.26], [8.76, 5.8, 3.98], [3.57, 3.89, 8.41], [4.26, 8.81, 2.74], [9.98, 9.49, 5.53], [1.4, 8.84, 0.93], [9.42, 3.12, 8.26], [1.97, 5.34, 6.3], [3.5, 1.0, 8.07], [3.38, 5.96, 2.53], [3.7, 10.5, 0.0], [1.61, 10.06, 6.92], [10.13, 9.95, 2.65], [5.97, 10.34, 3.82], [10.25, 6.77, 10.02], [6.54, 1.53, 5.95], [6.26, 7.8, 7.9], [3.5, 6.81, 7.45], [3.47, 2.38, 10.43], [6.51, 8.83, 1.31], [6.04, 7.14, 3.45], [10.15, 4.87, 1.68]], "O": [[2.68, 3.69, 4.32], [8.81, 7.01, 7.67], [6.99, 6.49, 5.78], [3.83, 1.02, 2.4], [1.75, 6.3, 0.47], [8.44, 0.39, 4.26], [0.42, 3.08, 5.97], [7.97, 8.53, 3.87], [1.25, 2.38, 8.31], [8.52, 6.89, 1.19], [1.66, 8.08, 9.03], [1.56, 8.04, 5.31], [6.54, 6.38, 10.54], [10.1, 0.89, 7.03], [6.95, 5.22, 8.17], [3.84, 7.03, 4.92], [1.24, 10.69, 4.15], [1.31, 10.61, 9.61], [1.42, 0.62, 1.41], [4.01, 5.09, 0.07], [10.71, 2.11, 2.7], [1.54, 5.5, 8.88], [1.82, 3.75, 1.76], [8.13, 2.05, 10.47], [3.6, 0.01, 5.28], [8.52, 4.65, 10.33], [10.57, 2.88, 0.09], [4.02, 7.58, 0.2], [5.75, 1.39, 0.72], [5.75, 9.65, 9.68], [10.71, 7.31, 2.76]], "Si": [[4.32, 7.17, 3.39], [6.53, 2.03, 10.23], [7.51, 6.77, 4.25], [7.34, 7.7, 0.42], [1.34, 4.18, 5.23], [10.18, 5.77, 3.2], [9.4, 7.82, 8.96], [3.22, 10.65, 6.82], [0.93, 9.58, 5.42], [7.3, 6.55, 7.32], [0.5, 0.56, 2.76], [6.93, 5.02, 9.78], [4.59, 10.74, 9.02], [0.23, 3.36, 1.59], [2.58, 6.89, 5.89], [6.91, 0.57, 4.69], [2.73, 5.26, 7.83], [7.0, 9.14, 8.75], [9.13, 9.69, 4.05], [9.29, 3.03, 9.86], [10.65, 2.41, 7.4], [1.05, 9.49, 8.46], [0.23, 8.64, 1.99], [3.31, 6.31, 0.84], [2.28, 4.67, 3.05], [9.46, 10.18, 7.07], [2.79, 2.34, 8.75], [4.11, 1.24, 0.84], [6.18, 8.82, 2.98], [6.85, 0.94, 7.42], [9.46, 5.79, 0.46], [4.63, 7.96, 7.73], [1.16, 6.75, 9.82], [1.92, 10.28, 0.31], [4.29, 3.82, 9.98]]}}, "density": {"method": "The volume that VASP's r²SCAN+rVV10 gave after the learned potential's quench.", "known_error": "It was 4% from the measured density (root mean square) in 45 oxide glasses and dense films.", "g_per_cm3": 2.56}, "thermal_conductivity": {"method": "Calculated by the harmonic theory of Allen and Feldman, in r²SCAN+rVV10 without spin, by our plane-wave PAW DFT code. That relaxed the cell's atoms again at its volume, to 0.003 eV/Å, and found its force constants by perturbation theory, at 500 eV and Γ. They were interpolated to 4×4×4 wavevectors, with the long-ranged forces of the Born charges. A mode's diffusivity sums its couplings to the others by the heat flux, and we gave that sum's delta function a Gaussian's standard deviation of 1.7 meV, which is four spacings of the lower half of the modes. The modes have Bose–Einstein statistics, and the structure is frozen at every temperature. Anharmonicity, the long free paths of sound waves, any electrons' heat and a film's interfaces are left out.", "known_error": "It usually reads low, and it failed its check on films. For about 55 bulk oxide glasses at room temperature, it gave a median 0.8 of the measured value, and 0.65 to 1.1 for eight in ten. About a quarter of those were measured as diffusivities, which we multiplied by our own heat capacities. For 19 oxide and nitride films the median was 0.8 too, but that range was 0.5 to 1.6, and it predicted the changes between one laboratory's films no better than assuming none. In–Zn and In–Ga–Zn oxides read 0.45 to 0.75, and no oxide of Hf or Zr could be checked. Other temperatures are nearly unchecked, and the cold values can be much lower still, as Si₃N₄'s was at 100 K.", "at_300_k_w_per_m_k": 1.0, "along_x_y_and_z_at_300_k_w_per_m_k": [1.07, 0.898, 1.04], "by_temperature_w_per_m_k": {"100 K": 0.407, "150 K": 0.624, "200 K": 0.787, "250 K": 0.909, "300 K": 1.0, "400 K": 1.13, "500 K": 1.21, "600 K": 1.26}}, "dielectric_response": {"method": "Perturbation theory in r²SCAN+rVV10 by our DFT code, on a shifted 2×2×2 mesh, with the ions' part from the harmonic modes at Γ. One soft mode can dominate that part in a cell.", "known_error": "These weren't themselves checked against measurements. In 356 oxide cells both constants were a median 2% above those of a method in VASP, whose static constant erred by about 25% against measured oxides. That one was 1.6 to 1.8 times too high for five of nine films with much La or Zr, and only 0.4 to 0.6 of the four highest measured constants, those of Nb₂O₅, SrTa₂O₆, LaLuO₃ and a bismuth borate.", "electronic_dielectric_constant": 2.95, "static_dielectric_constant": 5.98, "mean_born_charges_e": {"Al": 2.78, "N": -2.13, "O": -1.83, "Si": 3.17}}, "run_times": ["r²SCAN+rVV10 relaxation, perturbation theory with a field and Allen–Feldman sums in our DFT code (96 atoms): 362 s on 16 vCPUs (AMD EPYC)."]}